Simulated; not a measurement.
{"material": "Zn on GaN(000-1)", "family": "contacts to nitride semiconductors", "design": {"semiconductor": "GaN", "face": "(000-1)", "contact": "Zn"}, "name": "Zn on GaN(000-1)", "semiconductor": "GaN", "semiconductor_face": "(000-1)", "contact": "Zn", "contact_structure": "hcp", "contact_space_group": "P6_3/mmc", "spin": "none, so any magnetic order is left out", "terminating_element": null, "segregated_element": null, "method": "Periodic cells of alternating semiconductor and contact, each with two interfaces and its own orientation of the contact, which takes the strain. The learned potential PET-MAD chose each cell's endings and arrangement. Our DFT code then relaxed all but the semiconductor's middle in r²SCAN (PAW, 480 eV). A barrier joins r²SCAN's Fermi level to the bulk's HSE06 band edges through the electrostatic potential in that middle, with spin–orbit coupling in the valence edge. It is the named face's, and the interface energy is the mean of that face's and the opposite one's. The interface energy is against the bulk semiconductor and the strained contact, whose strain energy is the learned potential's, at the chemical potentials given, which are in the middle of any range that is left free, and against the pure element for any added atoms. That with no reservoir has each cell at the potentials that favour it least, of those that the two crystals allow. A relaxation has settled once its forces are under 0.12 eV/Å and the next step promises under 0.03 eV, or once they are under 0.35 eV/Å and two steps have gained under 0.03 eV.", "check_against_measurements": {"summary": "This method failed its comparison with measurements on such contacts. Against published electron barriers of 13 contacts on GaN and AlN, it was 1.16 eV off (root mean square), though studies of n-type and p-type layers differ by more than that among themselves. Within one study, the difference between two contacts was 1.00 eV off, which is worse than the 0.42 eV of predicting none. AlGaN₂, BN, most compounds and interface energies are unchecked. That comparison came before the search was made to favour stoichiometric faces, and a rerun of most of its cases was still worse than predicting none. The calculated gaps of GaN and AlN are 3.15 and 5.61 eV, against a measured 3.43 (Liu et al., MRS Proceedings) and 6.02 (Physical Review B 82, 075208, 2010). So these values are this method's, and aren't known to be a real contact's.", "properties": {}}, "notes": ["on this polar face the barrier is rough, as the potential's slope in the semiconductor's middle is followed in a straight line to the face", "every interface is clean and at 0 K; the search lets the outer 3 to 4 Å of each crystal mix, which for a reactive metal can take up most or all of the contact, as that may be only 11 Å thick", "the search is short and can miss the lowest arrangement, and the barriers have no image lowering or band bending", "the k-mesh is shifted to leave out the zone's centre, so states at a band's very edge aren't sampled; a negative barrier means that the Fermi level lies in the band, and its size is rough", "VASP supplied the band edges' small steps from the k-mesh to the true extrema, and the spin–orbit shift", "in choosing the cells, any more or less N than a stoichiometric face has was priced at whichever end of the semiconductor's range of chemical potentials favours it least", "the search could add or remove outer atoms, so the element that meets the contact needn't be the one that usually ends this face"], "caution": "Some of these results are doubtful; see the notes after them.", "electron_barrier_eV": 1.24, "hole_barrier_eV": 1.91, "hse06_band_gap_eV": 3.15, "interface_energy_J_per_m2": 1.17, "interface_energy_with_no_reservoir_J_per_m2": 1.17, "values_are": "means over the cells", "cells_without_a_result": 0, "barrier_standard_error_eV": 0.16, "barrier_standard_error_is": "from the 0.27 eV by which such a contact's cells usually scatter", "chemical_potentials_against_the_elements_eV": {"Ga": -0.65, "N": -0.65, "Zn": 0.0}, "cells": [{"contact_face": "(0001)", "contact_strains_percent": [7.0, 7.0], "area_angstrom2": 61.6, "formula": "Ga63N63Zn70", "electron_barrier_eV": 1.38, "hole_barrier_eV": 1.77, "interface_energy_J_per_m2": 1.21, "rough_electron_barrier_at_the_opposite_face_eV": 1.02, "k_mesh": [4, 4, 1], "largest_force_eV_per_angstrom": 0.058, "relaxation_settled": true, "thickest_mixed_layer_angstrom": 0.0, "contact_atoms": 70, "contact_atoms_over_3.6_angstrom_from_the_semiconductors": 54, "structure_from_the_learned_potential": {"lattice_angstrom": [[6.377, 5.523, 0.0], [-7.971, 2.761, 0.0], [0.514, 0.3, 40.251]], "species": ["Zn", "Zn", "Zn", "Zn", "Zn", "Zn", "Zn", "Zn", "Zn", "Zn", "Zn", "Zn", "Zn", "Zn", "Zn", "Zn", "Zn", "Zn", "Ga", "Ga", "Ga", "Ga", "Ga", "Ga", "Ga", "N", "N", "N", "N", "N", "N", "N", "Ga", "Ga", "Ga", "Ga", "Ga", "Ga", "Ga", "N", "N", "N", "N", "N", "N", "N", "Ga", "Ga", "Ga", "Ga", "Ga", "Ga", "Ga", "N", "N", "N", "N", "N", "N", "N", "Ga", "Ga", "Ga", "Ga", "Ga", "Ga", "Ga", "N", "N", "N", "N", "N", "N", "N", "Ga", "Ga", "Ga", "Ga", "Ga", "Ga", "Ga", "N", "N", "N", "N", "N", "N", "N", "Ga", "Ga", "Ga", "Ga", "Ga", "Ga", "Ga", "N", "N", "N", "N", "N", "N", "N", "Ga", "Ga", "Ga", "Ga", "Ga", "Ga", "Ga", "N", "N", "N", "N", "N", "N", "N", "Ga", "Ga", "Ga", "Ga", "Ga", "Ga", "Ga", "N", "N", "N", "N", "N", "N", "N", "Ga", "Ga", "Ga", "Ga", "Ga", "Ga", "Ga", "N", "N", "N", "N", "N", "N", "N", "Zn", "Zn", "Zn", "Zn", "Zn", "Zn", "Zn", "Zn", "Zn", "Zn", "Zn", "Zn", "Zn", "Zn", "Zn", "Zn", "Zn", "Zn", "Zn", "Zn", "Zn", "Zn", "Zn", "Zn", "Zn", "Zn", "Zn", "Zn", "Zn", "Zn", "Zn", "Zn", "Zn", "Zn", "Zn", "Zn", "Zn", "Zn", "Zn", "Zn", "Zn", "Zn", "Zn", "Zn", "Zn", "Zn", "Zn", "Zn", "Zn", "Zn", "Zn", "Zn"], "cartesian_positions_angstrom": [[-3.579, 3.449, -15.293], [-6.366, 4.128, -15.295], [3.587, 3.436, -15.296], [1.033, 4.298, -15.286], [-1.559, 5.233, -15.289], [0.559, 7.016, -15.288], [-0.924, 2.389, -15.26], [5.741, 5.11, -15.255], [3.183, 6.27, -15.258], [1.974, 2.906, -13.232], [-3.237, 5.115, -13.23], [-5.098, 3.015, -13.225], [0.075, 1.088, -13.125], [-2.577, 2.264, -13.12], [4.114, 4.904, -13.125], [1.576, 5.629, -13.083], [-0.87, 6.815, -13.083], [-0.68, 4.088, -13.084], [3.191, 5.513, -10.717], [0.005, -0.002, -10.718], [-1.598, 2.759, -10.716], [0.002, 5.518, -10.707], [-3.201, 5.527, -10.715], [1.595, 2.739, -10.714], [-4.766, 2.764, -10.713], [0.002, 3.674, -10.06], [1.598, 6.44, -10.062], [-1.596, 6.439, -10.062], [-1.593, 0.916, -10.052], [3.18, 3.677, -10.042], [-6.373, 3.669, -10.041], [-3.182, 3.684, -10.042], [1.597, 6.441, -8.091], [-1.594, 0.916, -8.089], [3.186, 3.678, -8.087], [-3.187, 3.681, -8.086], [-1.596, 6.44, -8.091], [0.001, 3.676, -8.09], [-6.374, 3.676, -8.086], [0.0, 5.519, -7.471], [-4.78, 2.756, -7.461], [1.592, 2.756, -7.462], [-3.189, 5.521, -7.462], [-1.593, 2.757, -7.465], [3.187, 5.519, -7.464], [6.376, 5.517, -7.465], [-4.781, 2.76, -5.501], [-3.188, 5.522, -5.501], [-1.593, 2.76, -5.503], [0.0, 5.522, -5.505], [0.0, -0.001, -5.503], [1.594, 2.76, -5.501], [3.189, 5.522, -5.502], [-6.377, 3.679, -4.875], [3.188, 3.68, -4.875], [-3.188, 3.68, -4.875], [-1.593, 6.442, -4.876], [-1.594, 0.919, -4.875], [0.0, 3.681, -4.876], [1.594, 6.44, -4.876], [-6.377, 3.682, -2.917], [3.188, 3.682, -2.917], [-3.188, 3.682, -2.917], [-1.594, 6.443, -2.917], [-1.594, 0.92, -2.917], [0.0, 3.682, -2.917], [1.594, 6.443, -2.917], [-4.783, 2.761, -2.277], [-3.188, 5.522, -2.277], [-1.594, 2.761, -2.277], [0.0, 5.522, -2.277], [0.0, 0.0, -2.277], [1.594, 2.761, -2.277], [3.188, 5.522, -2.277], [-4.783, 2.761, -0.32], [-3.188, 5.522, -0.32], [-1.594, 2.761, -0.32], [0.0, 5.522, -0.32], [0.0, 0.0, -0.32], [1.594, 2.761, -0.32], [3.188, 5.522, -0.32], [-6.377, 3.682, 0.32], [3.188, 3.682, 0.32], [-3.188, 3.682, 0.32], [-1.594, 6.443, 0.32], [-1.594, 0.92, 0.32], [0.0, 3.682, 0.32], [1.594, 6.443, 0.32], [-6.377, 3.682, 2.277], [3.188, 3.682, 2.277], [-3.188, 3.682, 2.277], [-1.594, 6.443, 2.277], [-1.594, 0.92, 2.277], [0.0, 3.682, 2.277], [1.594, 6.443, 2.277], [-4.783, 2.761, 2.917], [-3.188, 5.522, 2.917], [-1.594, 2.761, 2.917], [0.0, 5.522, 2.917], [0.0, 0.0, 2.917], [1.594, 2.761, 2.917], [3.188, 5.522, 2.917], [-4.784, 2.764, 4.868], [-3.186, 5.527, 4.868], [-1.593, 2.762, 4.868], [0.001, 5.525, 4.866], [0.001, 0.003, 4.867], [1.595, 2.764, 4.866], [3.189, 5.525, 4.866], [-6.379, 3.686, 5.51], [3.188, 3.684, 5.506], [-3.188, 3.684, 5.502], [-1.592, 6.446, 5.51], [-1.595, 0.92, 5.51], [0.001, 3.684, 5.506], [1.594, 6.444, 5.506], [-3.188, 3.685, 7.448], [0.004, 3.684, 7.454], [1.592, 6.444, 7.454], [3.188, 3.688, 7.454], [-1.595, 0.915, 7.461], [-1.586, 6.45, 7.461], [-6.384, 3.69, 7.461], [-3.186, 5.528, 8.081], [-4.786, 2.765, 8.081], [-1.593, 2.761, 8.081], [-0.0, 0.003, 8.115], [0.004, 5.519, 8.105], [3.18, 5.525, 8.105], [1.597, 2.771, 8.104], [-4.793, 2.77, 10.019], [-1.591, 2.755, 10.019], [-3.179, 5.535, 10.018], [0.001, 0.005, 10.075], [0.011, 5.512, 10.057], [3.169, 5.528, 10.056], [1.605, 2.784, 10.056], [-3.188, 3.686, 10.622], [-1.582, 6.436, 10.669], [-6.373, 3.704, 10.667], [-1.611, 0.92, 10.669], [1.582, 6.469, 10.696], [-0.011, 3.666, 10.695], [3.213, 3.687, 10.695], [-3.186, 3.689, 12.534], [-1.813, 0.94, 12.586], [-1.498, 6.253, 12.588], [-6.26, 3.867, 12.586], [-0.126, 3.449, 12.638], [1.451, 6.683, 12.641], [3.461, 3.698, 12.638], [2.746, 5.505, 14.418], [1.798, 3.15, 14.416], [0.23, 5.157, 14.419], [-0.087, 1.49, 14.424], [-0.269, 7.622, 14.42], [5.131, 4.709, 14.428], [-4.709, 3.786, 14.541], [-2.338, 4.944, 14.548], [-2.521, 2.308, 14.544], [1.207, 7.332, 16.469], [-1.595, 8.275, 16.65], [-0.994, 5.628, 16.626], [3.777, 6.311, 16.625], [-3.828, 6.308, 16.463], [-3.199, 3.67, 16.67], [1.586, 4.599, 16.644], [-5.994, 4.602, 16.616], [-0.599, 2.9, 16.476], [-4.834, 3.352, 18.682], [0.526, 1.532, 18.704], [-0.545, 7.037, 18.712], [-2.111, 2.42, 18.69], [4.78, 5.205, 18.706], [-2.66, 5.228, 18.685], [2.084, 6.164, 18.68], [2.701, 3.38, 18.671], [-0.02, 4.242, 18.682], [1.025, 7.356, 20.778], [-1.606, 8.267, 20.786], [-1.072, 5.463, 20.786], [3.676, 6.45, 20.78], [-3.714, 6.442, 20.767], [-3.205, 3.668, 20.767], [1.595, 4.592, 20.764], [-5.821, 4.613, 20.772], [-0.525, 2.728, 20.775], [-4.751, 3.346, 22.868], [0.536, 1.463, 22.863], [-0.562, 7.032, 22.866], [-2.09, 2.474, 22.86], [4.722, 5.233, 22.862], [-2.68, 5.244, 22.87], [2.115, 6.134, 22.866], [2.621, 3.34, 22.869], [0.009, 4.256, 22.864]]}, "structure_relaxed_in_r2scan": {"lattice_angstrom": [[6.377, 5.523, 0.0], [-7.971, 2.761, 0.0], [0.499, 0.331, 40.37]], "species": ["Zn", "Zn", "Zn", "Zn", "Zn", "Zn", "Zn", "Zn", "Zn", "Zn", "Zn", "Zn", "Zn", "Zn", "Zn", "Zn", "Zn", "Zn", "Ga", "Ga", "Ga", "Ga", "Ga", "Ga", "Ga", "N", "N", "N", "N", "N", "N", "N", "Ga", "Ga", "Ga", "Ga", "Ga", "Ga", "Ga", "N", "N", "N", "N", "N", "N", "N", "Ga", "Ga", "Ga", "Ga", "Ga", "Ga", "Ga", "N", "N", "N", "N", "N", "N", "N", "Ga", "Ga", "Ga", "Ga", "Ga", "Ga", "Ga", "N", "N", "N", "N", "N", "N", "N", "Ga", "Ga", "Ga", "Ga", "Ga", "Ga", "Ga", "N", "N", "N", "N", "N", "N", "N", "Ga", "Ga", "Ga", "Ga", "Ga", "Ga", "Ga", "N", "N", "N", "N", "N", "N", "N", "Ga", "Ga", "Ga", "Ga", "Ga", "Ga", "Ga", "N", "N", "N", "N", "N", "N", "N", "Ga", "Ga", "Ga", "Ga", "Ga", "Ga", "Ga", "N", "N", "N", "N", "N", "N", "N", "Ga", "Ga", "Ga", "Ga", "Ga", "Ga", "Ga", "N", "N", "N", "N", "N", "N", "N", "Zn", "Zn", "Zn", "Zn", "Zn", "Zn", "Zn", "Zn", "Zn", "Zn", "Zn", "Zn", "Zn", "Zn", "Zn", "Zn", "Zn", "Zn", "Zn", "Zn", "Zn", "Zn", "Zn", "Zn", "Zn", "Zn", "Zn", "Zn", "Zn", "Zn", "Zn", "Zn", "Zn", "Zn", "Zn", "Zn", "Zn", "Zn", "Zn", "Zn", "Zn", "Zn", "Zn", "Zn", "Zn", "Zn", "Zn", "Zn", "Zn", "Zn", "Zn", "Zn"], "cartesian_positions_angstrom": [[-3.614, 3.428, -15.286], [-6.373, 4.109, -15.292], [3.583, 3.418, -15.281], [1.027, 4.293, -15.303], [-1.565, 5.211, -15.308], [0.586, 6.998, -15.298], [-0.937, 2.352, -15.259], [5.756, 5.08, -15.279], [3.214, 6.232, -15.262], [1.974, 2.894, -13.22], [-3.185, 5.118, -13.216], [-5.127, 2.983, -13.201], [0.078, 1.001, -13.156], [-2.544, 2.328, -13.136], [4.133, 4.925, -13.13], [1.604, 5.665, -13.095], [-0.91, 6.715, -13.127], [-0.592, 4.043, -13.122], [3.194, 5.502, -10.724], [0.007, 0.03, -10.723], [-1.626, 2.764, -10.729], [-0.001, 5.527, -10.714], [-3.201, 5.527, -10.74], [1.606, 2.754, -10.738], [-4.779, 2.771, -10.732], [-0.008, 3.677, -10.077], [1.601, 6.443, -10.064], [-1.597, 6.46, -10.072], [-1.602, 0.925, -10.05], [3.187, 3.679, -10.032], [-6.373, 3.687, -10.034], [-3.196, 3.694, -10.034], [1.597, 6.448, -8.098], [-1.598, 0.926, -8.093], [3.187, 3.684, -8.088], [-3.192, 3.69, -8.09], [-1.598, 6.452, -8.103], [-0.003, 3.682, -8.106], [-6.376, 3.687, -8.089], [-0.002, 5.526, -7.476], [-4.784, 2.763, -7.458], [1.589, 2.768, -7.46], [-3.186, 5.53, -7.458], [-1.595, 2.767, -7.463], [3.186, 5.528, -7.461], [6.374, 5.527, -7.463], [-4.784, 2.763, -5.504], [-3.188, 5.526, -5.504], [-1.594, 2.764, -5.506], [-0.001, 5.524, -5.513], [-0.001, 0.002, -5.506], [1.592, 2.765, -5.505], [3.187, 5.526, -5.505], [-6.378, 3.684, -4.873], [3.188, 3.684, -4.873], [-3.189, 3.684, -4.873], [-1.593, 6.445, -4.874], [-1.595, 0.923, -4.873], [-0.002, 3.686, -4.874], [1.592, 6.444, -4.874], [-6.377, 3.682, -2.917], [3.188, 3.682, -2.917], [-3.188, 3.682, -2.917], [-1.594, 6.443, -2.917], [-1.594, 0.92, -2.917], [0.0, 3.682, -2.917], [1.594, 6.443, -2.917], [-4.783, 2.761, -2.277], [-3.188, 5.522, -2.277], [-1.594, 2.761, -2.277], [0.0, 5.522, -2.277], [0.0, 0.0, -2.277], [1.594, 2.761, -2.277], [3.188, 5.522, -2.277], [-4.783, 2.761, -0.32], [-3.188, 5.522, -0.32], [-1.594, 2.761, -0.32], [0.0, 5.522, -0.32], [0.0, 0.0, -0.32], [1.594, 2.761, -0.32], [3.188, 5.522, -0.32], [-6.377, 3.682, 0.32], [3.188, 3.682, 0.32], [-3.188, 3.682, 0.32], [-1.594, 6.443, 0.32], [-1.594, 0.92, 0.32], [0.0, 3.682, 0.32], [1.594, 6.443, 0.32], [-6.377, 3.682, 2.277], [3.188, 3.682, 2.277], [-3.188, 3.682, 2.277], [-1.594, 6.443, 2.277], [-1.594, 0.92, 2.277], [0.0, 3.682, 2.277], [1.594, 6.443, 2.277], [-4.783, 2.761, 2.917], [-3.188, 5.522, 2.917], [-1.594, 2.761, 2.917], [0.0, 5.522, 2.917], [0.0, 0.0, 2.917], [1.594, 2.761, 2.917], [3.188, 5.522, 2.917], [-4.787, 2.762, 4.87], [-3.187, 5.525, 4.87], [-1.594, 2.758, 4.87], [-0.001, 5.522, 4.868], [-0.001, 0.0, 4.869], [1.593, 2.762, 4.868], [3.187, 5.523, 4.868], [-6.381, 3.685, 5.508], [3.187, 3.683, 5.502], [-3.19, 3.682, 5.496], [-1.591, 6.445, 5.508], [-1.596, 0.917, 5.508], [-0.0, 3.682, 5.503], [1.592, 6.442, 5.502], [-3.191, 3.682, 7.444], [0.001, 3.682, 7.454], [1.589, 6.44, 7.454], [3.183, 3.686, 7.454], [-1.598, 0.91, 7.462], [-1.586, 6.447, 7.463], [-6.388, 3.689, 7.462], [-3.189, 5.526, 8.069], [-4.79, 2.763, 8.07], [-1.596, 2.757, 8.071], [-0.002, 0.0, 8.114], [0.003, 5.516, 8.103], [3.178, 5.522, 8.102], [1.594, 2.769, 8.102], [-4.797, 2.767, 10.013], [-1.596, 2.751, 10.015], [-3.184, 5.532, 10.012], [-0.001, 0.001, 10.083], [0.01, 5.505, 10.066], [3.165, 5.522, 10.063], [1.596, 2.781, 10.065], [-3.193, 3.684, 10.608], [-1.585, 6.43, 10.664], [-6.374, 3.701, 10.667], [-1.615, 0.916, 10.666], [1.58, 6.47, 10.694], [-0.021, 3.659, 10.697], [3.211, 3.682, 10.691], [-3.195, 3.697, 12.52], [-1.804, 0.926, 12.582], [-1.503, 6.218, 12.573], [-6.247, 3.875, 12.581], [-0.212, 3.437, 12.643], [1.497, 6.74, 12.634], [3.475, 3.646, 12.633], [2.775, 5.48, 14.385], [1.734, 3.146, 14.366], [0.251, 5.194, 14.351], [-0.108, 1.457, 14.406], [-0.252, 7.628, 14.383], [5.136, 4.661, 14.396], [-4.708, 3.825, 14.527], [-2.293, 4.913, 14.529], [-2.543, 2.307, 14.525], [1.202, 7.335, 16.466], [-1.584, 8.231, 16.617], [-0.981, 5.602, 16.608], [3.793, 6.342, 16.614], [-3.808, 6.35, 16.488], [-3.202, 3.704, 16.652], [1.599, 4.6, 16.606], [-5.991, 4.618, 16.602], [-0.585, 2.877, 16.468], [-4.808, 3.337, 18.69], [0.555, 1.52, 18.706], [-0.549, 7.023, 18.715], [-2.129, 2.451, 18.712], [4.798, 5.234, 18.708], [-2.67, 5.214, 18.702], [2.089, 6.146, 18.696], [2.713, 3.397, 18.685], [-0.001, 4.241, 18.691], [1.027, 7.357, 20.827], [-1.596, 8.299, 20.831], [-1.08, 5.479, 20.828], [3.685, 6.424, 20.822], [-3.712, 6.442, 20.823], [-3.222, 3.654, 20.83], [1.591, 4.585, 20.818], [-5.821, 4.618, 20.817], [-0.546, 2.745, 20.816], [-4.757, 3.36, 22.965], [0.516, 1.504, 22.954], [-0.535, 7.067, 22.945], [-2.1, 2.44, 22.951], [4.751, 5.208, 22.954], [-2.674, 5.223, 22.964], [2.143, 6.152, 22.946], [2.612, 3.353, 22.97], [-0.011, 4.301, 22.947]]}}, {"contact_face": "(10-10)", "contact_strains_percent": [5.1, -0.1], "area_angstrom2": 26.4, "formula": "Ga27N27Zn23", "electron_barrier_eV": 1.16, "hole_barrier_eV": 1.99, "interface_energy_J_per_m2": 1.09, "rough_electron_barrier_at_the_opposite_face_eV": 0.82, "k_mesh": [6, 6, 1], "largest_force_eV_per_angstrom": 0.1, "relaxation_settled": true, "thickest_mixed_layer_angstrom": 0.0, "contact_atoms": 23, "contact_atoms_over_3.6_angstrom_from_the_semiconductors": 16, "structure_from_the_learned_potential": {"lattice_angstrom": [[4.783, 2.761, 0.0], [-4.783, 2.761, 0.0], [-4.432, 0.461, 36.366]], "species": ["Zn", "Zn", "Zn", "Zn", "Zn", "Zn", "Zn", "Zn", "Ga", "Ga", "Ga", "N", "N", "N", "Ga", "Ga", "Ga", "N", "N", "N", "Ga", "Ga", "Ga", "N", "N", "N", "Ga", "Ga", "Ga", "N", "N", "N", "Ga", "Ga", "Ga", "N", "N", "N", "Ga", "Ga", "Ga", "N", "N", "N", "Ga", "Ga", "Ga", "N", "N", "N", "Ga", "Ga", "Ga", "N", "N", "N", "Ga", "Ga", "Ga", "N", "N", "N", "Zn", "Zn", "Zn", "Zn", "Zn", "Zn", "Zn", "Zn", "Zn", "Zn", "Zn", "Zn", "Zn", "Zn", "Zn"], "cartesian_positions_angstrom": [[1.569, 2.788, -15.334], [-0.833, 1.393, -15.32], [-0.805, 4.144, -15.311], [-3.189, 2.797, -15.313], [-0.011, 0.016, -13.23], [-2.342, 4.19, -13.099], [-0.049, 2.707, -13.107], [-2.454, 1.454, -13.104], [-1.594, 2.756, -10.718], [1.596, 2.758, -10.719], [0.001, 5.518, -10.699], [1.601, 0.921, -10.054], [3.183, 3.681, -10.052], [0.001, 3.67, -10.054], [1.596, 0.919, -8.087], [-1.596, 0.919, -8.087], [0.001, 3.676, -8.087], [-0.0, -0.003, -7.469], [-1.594, 2.758, -7.466], [1.594, 2.758, -7.465], [-1.594, 2.761, -5.503], [0.001, -0.0, -5.504], [1.595, 2.761, -5.502], [-3.188, 3.681, -4.877], [3.189, 3.68, -4.877], [-0.0, 3.681, -4.877], [-3.188, 3.682, -2.917], [3.188, 3.682, -2.917], [0.0, 3.682, -2.917], [-1.594, 2.761, -2.277], [0.0, 0.0, -2.277], [1.594, 2.761, -2.277], [-1.594, 2.761, -0.32], [0.0, 0.0, -0.32], [1.594, 2.761, -0.32], [-3.188, 3.682, 0.32], [3.188, 3.682, 0.32], [0.0, 3.682, 0.32], [-3.188, 3.682, 2.277], [3.188, 3.682, 2.277], [0.0, 3.682, 2.277], [-1.594, 2.761, 2.917], [0.0, 0.0, 2.917], [1.594, 2.761, 2.917], [-1.592, 2.763, 4.867], [0.001, 0.004, 4.868], [1.594, 2.763, 4.866], [-3.186, 3.684, 5.509], [3.186, 3.682, 5.51], [0.001, 3.684, 5.509], [0.002, 3.682, 7.456], [3.185, 3.684, 7.458], [1.596, 0.927, 7.458], [0.0, 5.526, 8.091], [-1.594, 2.764, 8.1], [1.592, 2.765, 8.114], [0.004, 5.531, 10.027], [-1.59, 2.762, 10.044], [1.589, 2.769, 10.067], [-3.187, 3.68, 10.678], [-1.588, 0.922, 10.681], [-0.008, 3.698, 10.685], [-3.12, 3.591, 12.601], [-1.526, 0.825, 12.602], [-0.135, 3.863, 12.607], [2.776, 1.912, 14.554], [0.22, 0.475, 14.573], [-2.137, 1.995, 14.641], [0.425, 3.116, 14.782], [-2.865, 3.263, 16.759], [-0.466, 4.632, 16.75], [-0.484, 1.85, 16.805], [1.951, 3.25, 16.807], [-2.055, 4.613, 18.896], [-4.441, 3.237, 18.897], [0.328, 3.251, 18.92], [-2.055, 1.86, 18.92]]}, "structure_relaxed_in_r2scan": {"lattice_angstrom": [[4.783, 2.761, 0.0], [-4.783, 2.761, 0.0], [-4.39, 0.452, 36.353]], "species": ["Zn", "Zn", "Zn", "Zn", "Zn", "Zn", "Zn", "Zn", "Ga", "Ga", "Ga", "N", "N", "N", "Ga", "Ga", "Ga", "N", "N", "N", "Ga", "Ga", "Ga", "N", "N", "N", "Ga", "Ga", "Ga", "N", "N", "N", "Ga", "Ga", "Ga", "N", "N", "N", "Ga", "Ga", "Ga", "N", "N", "N", "Ga", "Ga", "Ga", "N", "N", "N", "Ga", "Ga", "Ga", "N", "N", "N", "Ga", "Ga", "Ga", "N", "N", "N", "Zn", "Zn", "Zn", "Zn", "Zn", "Zn", "Zn", "Zn", "Zn", "Zn", "Zn", "Zn", "Zn", "Zn", "Zn"], "cartesian_positions_angstrom": [[1.548, 2.796, -15.387], [-0.855, 1.394, -15.325], [-0.83, 4.155, -15.316], [-3.214, 2.806, -15.325], [-0.019, 0.015, -13.211], [-2.388, 4.194, -13.115], [-0.072, 2.743, -13.132], [-2.436, 1.451, -13.116], [-1.585, 2.751, -10.732], [1.602, 2.754, -10.707], [0.006, 5.515, -10.743], [1.604, 0.912, -10.052], [3.194, 3.676, -10.047], [0.007, 3.673, -10.051], [1.599, 0.918, -8.092], [-1.591, 0.92, -8.09], [0.003, 3.679, -8.091], [0.004, -0.002, -7.462], [-1.591, 2.76, -7.459], [1.597, 2.759, -7.461], [-1.593, 2.76, -5.502], [0.002, -0.001, -5.504], [1.596, 2.76, -5.503], [-3.187, 3.681, -4.873], [3.19, 3.681, -4.873], [0.001, 3.681, -4.873], [-3.188, 3.682, -2.917], [3.188, 3.682, -2.917], [0.0, 3.682, -2.917], [-1.594, 2.761, -2.277], [0.0, 0.0, -2.277], [1.594, 2.761, -2.277], [-1.594, 2.761, -0.32], [0.0, 0.0, -0.32], [1.594, 2.761, -0.32], [-3.188, 3.682, 0.32], [3.188, 3.682, 0.32], [0.0, 3.682, 0.32], [-3.188, 3.682, 2.277], [3.188, 3.682, 2.277], [0.0, 3.682, 2.277], [-1.594, 2.761, 2.917], [0.0, 0.0, 2.917], [1.594, 2.761, 2.917], [-1.596, 2.763, 4.871], [-0.003, 0.003, 4.872], [1.591, 2.763, 4.869], [-3.19, 3.685, 5.509], [3.183, 3.683, 5.509], [-0.002, 3.684, 5.507], [-0.003, 3.683, 7.46], [3.178, 3.685, 7.463], [1.59, 0.929, 7.462], [-0.005, 5.527, 8.085], [-1.599, 2.765, 8.096], [1.585, 2.766, 8.114], [-0.006, 5.53, 10.031], [-1.6, 2.765, 10.05], [1.577, 2.768, 10.082], [-3.198, 3.677, 10.676], [-1.598, 0.923, 10.671], [-0.021, 3.702, 10.69], [-3.092, 3.571, 12.602], [-1.542, 0.813, 12.594], [-0.199, 3.929, 12.607], [2.778, 1.909, 14.554], [0.245, 0.464, 14.581], [-2.116, 2.0, 14.616], [0.434, 3.113, 14.749], [-2.846, 3.24, 16.767], [-0.456, 4.634, 16.753], [-0.467, 1.856, 16.796], [1.954, 3.237, 16.787], [-2.043, 4.625, 18.883], [-4.432, 3.234, 18.893], [0.34, 3.248, 18.892], [-2.038, 1.848, 18.895]]}}, {"contact_face": "(0001)", "contact_strains_percent": [5.1, 5.1], "area_angstrom2": 26.4, "formula": "Ga27N27Zn23", "electron_barrier_eV": 1.17, "hole_barrier_eV": 1.98, "interface_energy_J_per_m2": 1.19, "rough_electron_barrier_at_the_opposite_face_eV": 0.8, "k_mesh": [6, 6, 1], "largest_force_eV_per_angstrom": 0.102, "relaxation_settled": true, "thickest_mixed_layer_angstrom": 0.0, "contact_atoms": 23, "contact_atoms_over_3.6_angstrom_from_the_semiconductors": 16, "structure_from_the_learned_potential": {"lattice_angstrom": [[4.783, 2.761, 0.0], [-4.783, 2.761, 0.0], [-0.979, -2.18, 36.365]], "species": ["Zn", "Zn", "Zn", "Zn", "Zn", "Zn", "Zn", "Zn", "Ga", "Ga", "Ga", "N", "N", "N", "Ga", "Ga", "Ga", "N", "N", "N", "Ga", "Ga", "Ga", "N", "N", "N", "Ga", "Ga", "Ga", "N", "N", "N", "Ga", "Ga", "Ga", "N", "N", "N", "Ga", "Ga", "Ga", "N", "N", "N", "Ga", "Ga", "Ga", "N", "N", "N", "Ga", "Ga", "Ga", "N", "N", "N", "Ga", "Ga", "Ga", "N", "N", "N", "Zn", "Zn", "Zn", "Zn", "Zn", "Zn", "Zn", "Zn", "Zn", "Zn", "Zn", "Zn", "Zn", "Zn", "Zn"], "cartesian_positions_angstrom": [[1.596, 2.752, -15.325], [-3.179, 2.776, -15.324], [-0.819, 1.377, -15.308], [-0.786, 4.126, -15.318], [-0.0, 5.522, -13.233], [-0.024, 2.691, -13.098], [-2.318, 4.154, -13.106], [-2.446, 1.432, -13.101], [-1.593, 2.756, -10.717], [1.596, 2.757, -10.718], [0.002, 5.517, -10.7], [3.184, 3.68, -10.054], [1.601, 0.92, -10.054], [0.002, 3.67, -10.054], [-1.596, 0.918, -8.088], [1.596, 0.918, -8.088], [0.001, 3.676, -8.088], [0.0, -0.004, -7.47], [-1.594, 2.758, -7.466], [1.595, 2.758, -7.466], [-1.593, 2.76, -5.503], [0.001, -0.001, -5.504], [1.595, 2.76, -5.502], [-3.188, 3.68, -4.877], [3.188, 3.68, -4.877], [0.0, 3.681, -4.877], [-3.188, 3.682, -2.917], [3.188, 3.682, -2.917], [0.0, 3.682, -2.917], [-1.594, 2.761, -2.277], [0.0, 0.0, -2.277], [1.594, 2.761, -2.277], [-1.594, 2.761, -0.32], [0.0, 0.0, -0.32], [1.594, 2.761, -0.32], [-3.188, 3.682, 0.32], [3.188, 3.682, 0.32], [0.0, 3.682, 0.32], [-3.188, 3.682, 2.277], [3.188, 3.682, 2.277], [0.0, 3.682, 2.277], [-1.594, 2.761, 2.917], [0.0, 0.0, 2.917], [1.594, 2.761, 2.917], [-1.593, 2.764, 4.868], [0.002, 0.002, 4.867], [1.596, 2.764, 4.868], [-3.188, 3.684, 5.51], [3.19, 3.683, 5.509], [0.0, 3.684, 5.509], [-1.592, 0.924, 7.457], [0.002, 3.688, 7.457], [-3.188, 3.683, 7.458], [1.596, 2.763, 8.098], [-1.591, 2.765, 8.098], [4.782, 2.766, 8.109], [1.599, 2.762, 10.039], [-1.586, 2.77, 10.04], [4.779, 2.769, 10.058], [-3.184, 3.684, 10.678], [0.008, 3.684, 10.681], [-1.6, 0.932, 10.684], [-3.158, 3.587, 12.601], [0.138, 3.673, 12.606], [-1.754, 1.044, 12.607], [-3.351, 1.945, 14.537], [-1.148, 3.328, 14.629], [1.37, 2.086, 14.65], [-0.862, 0.489, 14.748], [-1.787, 1.96, 16.76], [0.636, 0.585, 16.802], [0.602, 3.356, 16.752], [2.999, 1.954, 16.815], [-0.969, 3.337, 18.91], [1.41, 1.956, 18.915], [-3.371, 1.954, 18.891], [-0.99, 0.587, 18.918]]}, "structure_relaxed_in_r2scan": {"lattice_angstrom": [[4.783, 2.761, 0.0], [-4.783, 2.761, 0.0], [-1.029, -2.173, 36.352]], "species": ["Zn", "Zn", "Zn", "Zn", "Zn", "Zn", "Zn", "Zn", "Ga", "Ga", "Ga", "N", "N", "N", "Ga", "Ga", "Ga", "N", "N", "N", "Ga", "Ga", "Ga", "N", "N", "N", "Ga", "Ga", "Ga", "N", "N", "N", "Ga", "Ga", "Ga", "N", "N", "N", "Ga", "Ga", "Ga", "N", "N", "N", "Ga", "Ga", "Ga", "N", "N", "N", "Ga", "Ga", "Ga", "N", "N", "N", "Ga", "Ga", "Ga", "N", "N", "N", "Zn", "Zn", "Zn", "Zn", "Zn", "Zn", "Zn", "Zn", "Zn", "Zn", "Zn", "Zn", "Zn", "Zn", "Zn"], "cartesian_positions_angstrom": [[1.622, 2.763, -15.392], [-3.166, 2.782, -15.329], [-0.797, 1.378, -15.316], [-0.767, 4.127, -15.321], [0.01, 5.521, -13.213], [0.014, 2.72, -13.127], [-2.324, 4.14, -13.118], [-2.39, 1.436, -13.113], [-1.601, 2.757, -10.73], [1.585, 2.755, -10.708], [-0.009, 5.517, -10.743], [3.179, 3.679, -10.051], [1.588, 0.915, -10.051], [-0.009, 3.676, -10.049], [-1.598, 0.92, -8.091], [1.591, 0.919, -8.092], [-0.005, 3.68, -8.091], [-0.004, -0.001, -7.462], [-1.598, 2.76, -7.46], [1.591, 2.76, -7.461], [-1.596, 2.761, -5.502], [-0.002, -0.0, -5.503], [1.593, 2.761, -5.503], [-3.19, 3.681, -4.873], [3.187, 3.681, -4.873], [-0.001, 3.681, -4.873], [-3.188, 3.682, -2.917], [3.188, 3.682, -2.917], [0.0, 3.682, -2.917], [-1.594, 2.761, -2.277], [0.0, 0.0, -2.277], [1.594, 2.761, -2.277], [-1.594, 2.761, -0.32], [0.0, 0.0, -0.32], [1.594, 2.761, -0.32], [-3.188, 3.682, 0.32], [3.188, 3.682, 0.32], [0.0, 3.682, 0.32], [-3.188, 3.682, 2.277], [3.188, 3.682, 2.277], [0.0, 3.682, 2.277], [-1.594, 2.761, 2.917], [0.0, 0.0, 2.917], [1.594, 2.761, 2.917], [-1.59, 2.761, 4.872], [0.004, -0.001, 4.87], [1.598, 2.76, 4.872], [-3.185, 3.68, 5.509], [3.194, 3.68, 5.507], [0.005, 3.682, 5.509], [-1.582, 0.917, 7.46], [0.01, 3.683, 7.463], [-3.182, 3.676, 7.463], [1.605, 2.757, 8.091], [-1.582, 2.758, 8.092], [4.789, 2.76, 8.112], [1.615, 2.751, 10.042], [-1.571, 2.755, 10.044], [4.793, 2.757, 10.078], [-3.165, 3.674, 10.672], [0.024, 3.669, 10.675], [-1.587, 0.921, 10.692], [-3.091, 3.574, 12.595], [0.179, 3.626, 12.6], [-1.838, 1.072, 12.608], [-3.399, 1.976, 14.563], [-1.162, 3.337, 14.601], [1.349, 2.128, 14.592], [-0.875, 0.515, 14.736], [-1.805, 1.99, 16.761], [0.605, 0.594, 16.799], [0.588, 3.348, 16.746], [2.973, 1.964, 16.785], [-0.984, 3.348, 18.892], [1.394, 1.973, 18.889], [-3.393, 1.965, 18.878], [-1.027, 0.594, 18.891]]}}], "notes_on_the_results": {"notes": ["in cell 2 the thin contact has sheared, changed its structure or lost its order, as most atoms in its middle have left its crystal's sites, and the interface energy includes what that gained", "the learned potential has this contact's own cell up to 12% from r²SCAN's, so its choice of cells, and the strain energy that the interface energy rests on, are less sure"]}, "run_times": ["structure search with the learned potential PET-MAD, 3 runs (77 to 196 atoms): 422 to 811 s each on 16 vCPUs (AMD EPYC).", "r²SCAN relaxation in our DFT code, 3 runs (77 to 196 atoms): 154 to 337 s each on 16 vCPUs (AMD EPYC, Intel Xeon).", "r²SCAN single point in our DFT code (196 atoms): 635 s on 60 vCPUs (AMD EPYC).", "r²SCAN single point in our DFT code, 2 runs (77 atoms): 86 to 90 s each on 16 vCPUs (AMD EPYC)."]}